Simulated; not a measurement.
{"formula": "CeRh2B2C", "space_group": "I4/mmm", "property": "relaxed structure and formation energy", "method": {"name": "r²SCAN", "program": "dft", "known_error": "On alloys and other crystals with few anions or none in our tests, it missed measured formation enthalpies by 0.05 eV per atom and volumes by 1.5% on average."}, "notes": ["A learned potential took the relaxation's first steps, and DFT finished it. No distortion of lower symmetry was looked for, except any that an order of spins or orbitals brings, so the crystal may be unstable against one.", "The hull is built from a list of measured and predicted phases of these elements, in the same method. Most of those were relaxed by a learned potential and then loosely by DFT, which in a few left the potential's cell as it was.", "In our tests the cohesive energies of 22 transition metals missed by 0.4 eV per atom on average, and a compound carries its elements' errors in proportion.", "The states at the Fermi level are averaged over about 0.1 eV.", "Our list of phases has no other structure of this formula, so none was compared.", "r²SCAN leaves the 4f electron of trivalent Ce at the Fermi level, which can make an insulator a metal. A partly filled 4f shell has several states in r²SCAN, and a calculation can end in one that is up to 0.1 eV per atom above the lowest.", "r²SCAN can give a metal moments that are too large, or that the real one lacks, and can choose the wrong order.", "The moment on Ce is the spin alone, without the orbital moment, which opposes the spin and is usually larger."], "values": {"formation_energy_eV_per_atom": -0.695, "energy_above_hull_meV_per_atom": 0, "cohesive_energy_eV_per_atom": 6.5, "band_gap_eV": 0.0, "states_at_fermi_level_per_eV_per_atom": 0.33, "unenhanced_sommerfeld_coefficient_mJ_per_K2_per_mol_of_atoms": 0.79, "density_g_per_cm3": 8.39, "volume_Å3_per_atom": 12.52, "magnetic_order": "antiferromagnetic", "kind_of_order_is_decided_in_this_method": true, "net_moment_μB_per_formula_unit": 0.0, "dimensions_of_bonding": 3, "is_polar": false, "nearest_neighbours_Å": {"B–C": 1.5, "Rh–B": 2.18, "Ce–C": 2.72}, "neighbours": {"Ce": "4 C at 2.72 Å, 10 B (8 at 3.11 and 2 at 3.58 Å), 8 Rh at 3.19 Å and 4 Ce at 3.84 Å", "Rh": "4 B at 2.18 Å, 4 Rh at 2.72 Å and 4 Ce at 3.19 Å [RhB₄ tetrahedron, angles 103 to 123°]", "B": "1 C at 1.50 Å and 4 Rh at 2.18 Å", "C": "2 B at 1.50 Å (180° apart) and 4 Ce at 2.72 Å"}, "lowest_mixture_of_other_formulas": [{"formula": "CeRh3B2", "space_group": "P6/mmm", "share_of_atoms": 0.667, "formation_energy_eV_per_atom": -0.761, "structure_is_from": "the Materials Project"}, {"formula": "CeB2C2", "space_group": "P4/mbm", "share_of_atoms": 0.278, "formation_energy_eV_per_atom": -0.517, "structure_is_from": "the Materials Project"}, {"formula": "C", "share_of_atoms": 0.056}], "energy_above_that_mixture_meV_per_atom": -44}, "measured": ["Measured at an unlisted temperature: a = 3.843 Å and c = 10.176 Å (Mazumdar et al., Journal of Alloys and Compounds 339, 18, 2002; COD 1531790). The relaxed volume is 0.1% smaller. In the measured cell, the relaxed fractional coordinates put every atom within 0.01 Å of its measured place.", "The measured Sommerfeld coefficient is 75 mJ/K² per mole of formula units, from the heat capacity (Carter et al., Physical Review B, 1995).", "Measured: Sommerfeld coefficient 12.5 mJ/(K² mol of atoms) (from the heat capacity).", "Measured: volume 12.52 Å³/atom (diffraction)."], "structure": {"cell": {"a": 3.843, "c": 10.17}, "sites": [["Ce", "2a", 0, 0, 0], ["Rh", "4d", 0, 0.5, 0.25], ["B", "4e", 0, 0, 0.3522], ["C", "2b", 0, 0, 0.5]], "relaxed_in": "r²SCAN", "before_relaxation": {"source": "a measured one from the Crystallography Open Database", "space_group": "I4/mmm", "cell": {"a": 3.843, "c": 10.176}, "sites": [["Ce", "2a", 0, 0, 0], ["Rh", "4d", 0, 0.5, 0.25], ["B", "4e", 0, 0, 0.3523], ["C", "2b", 0, 0, 0.5]]}}, "notes_on_the_results": {"notes": ["The formation energy is relative to fcc Ce, fcc Rh, α-rhombohedral B and graphite.", "The relaxed crystal is itself among the listed phases, one from the Materials Project, and the Materials Project or the COD lists a sample in its space group."]}, "run_times": {"relaxation_and_ground_state": ["r²SCAN single point, 6 runs: from 12 s (6 atoms, 147 k-points, spin-polarised) to 78 s (12 atoms, 288 k-points, spin-polarised, light settings) on 4 vCPUs (AMD EPYC), summing to 3.7 min.", "r²SCAN single point, 3 runs (12 atoms, spin-polarised): from 17 s (288 k-points, light settings) to 29 s (600 k-points) on 16 vCPUs (AMD EPYC), summing to 71 s.", "r²SCAN relaxation, 2 runs (spin-polarised): 30 s (6 atoms, 512 k-points, 5 steps) and 1.9 min (12 atoms, 600 k-points, 4 steps) on 16 vCPUs (AMD EPYC).", "r²SCAN single point with band energies (12 atoms, 600 k-points, bands at 252 k-points, spin-polarised): 60 s on 16 vCPUs (AMD EPYC).", "Together these used 89 vCPU-minutes."]}}